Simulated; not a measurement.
{"formula": "Ca7HfN6", "space_group": "Ibam", "property": "spin–orbit splittings at the band edges", "method": {"name": "r²SCAN with spin–orbit coupling", "program": "dft", "known_error": "In our tests on 11 semiconductors with no atom heavier than tellurium, r²SCAN's split-off energies were typically 5% under the measured ones (in Carrier and Wei, arXiv:cond-mat/0403409), while its gaps are usually too narrow, and its spin splittings have had only one test against measurement (Sakano et al., arXiv:1205.3005)."}, "notes": ["The bands, and so the gap, were made self-consistent with spin–orbit coupling, with no atom moved.", "The crystal has an inversion, which with time reversal keeps every level twofold, so no band's spins are split.", "Coordinates of k are in the reciprocal axes of the conventional cell.", "The remaining notes are on the crystal's structure and ground state.", "The gap in r²SCAN is typically 20 to 30% too narrow, by our tests."], "values": {"r²SCAN_gap_without_the_coupling_eV": 1.58, "r²SCAN_gap_with_the_coupling_eV": 1.58, "valence_top_at": "zone-boundary point k = (0, 0, 1)", "conduction_bottom_at": "Γ", "valence_spin_splitting_meV": 0, "valence_spin_splitting_coefficient_α_eV_Å": 0, "conduction_spin_splitting_meV": 0, "conduction_spin_splitting_coefficient_α_eV_Å": 0}, "structure": {"cell": {"a": 6.349, "b": 11.692, "c": 12.944}, "sites": [["Ca", "4a", 0, 0, 0.25], ["Ca", "8j", 0.2185, 0.0428, 0], ["Ca", "16k", 0.1148, 0.2727, 0.1219], ["Hf", "4b", 0.5, 0, 0.25], ["N", "8j", 0.1196, 0.8429, 0], ["N", "16k", 0.1979, 0.3923, 0.3283]], "relaxed_in": "r²SCAN", "starting_structure": "a calculated one from the Materials Project"}, "ground_state": {"method": "r²SCAN", "program": "dft", "energy_above_hull_meV_per_atom": 53, "magnetic_order": "none"}, "notes_on_the_results": {"notes": ["Without the coupling, neither edge is a threefold level that lies clear of the other bands, so no split-off energy is given."]}, "run_times": {"this_property": ["r²SCAN+SOC single point with band energies (28 atoms, 24 k-points, with a search for the band edges over many further k-points): 27 s on 16 vCPUs (AMD EPYC)."]}}